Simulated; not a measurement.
{"formula": "BaI2·2H2O", "space_group": "C2/c", "property": "phonon spectrum", "method": {"name": "harmonic phonons by finite displacements in r²SCAN", "program": "The DFT code for the forces and phonopy 4.13 for the interpolation, with our own scripts for the force constants and sums", "known_error": "In our tests of r²SCAN on insulators without moments, the highest optical frequency at Γ, without any longitudinal shift, was typically 1.3% from the measured one (91 crystals) and the entropy at 298 K 1.2% (62), with nine in ten within about 6 and 4%, but one soft polar mode was 30% too low."}, "notes": ["The force constants are from frozen waves at 6 distinct wavevectors, on a superlattice that is at least 13 Å across.", "The LO–TO splitting is from Born charges and ε∞ found by perturbation theory with r²SCAN.", "The optical frequencies at Γ are without the shift of the longitudinal modes.", "The sums over the modes are given whether or not the crystal survives to each temperature, and leave out anharmonicity and thermal expansion.", "An instability between the calculated wavevectors could be missed, as could a weak one to a uniform strain.", "The Debye temperature is that of a Debye spectrum with the same mean frequency, and can lie far from the usual one, which rests on the sound waves.", "The dispersion's lines are in the reciprocal axes of the conventional cell, and run from Γ up to the wave that doubles the primitive cell. A point with * is interpolated, which is least sure for the lowest branches, and can make a real mode imaginary. At ζ = 0 the longitudinal modes have their shift for that direction.", "Wavevectors q are in the reciprocal axes of the conventional cell.", "The values leave out spin–orbit coupling.", "The remaining notes are on the crystal's structure and ground state.", "The gap in r²SCAN is typically 20 to 30% too narrow, by our tests.", "With spin–orbit coupling a gap in r²SCAN is usually too narrow, so it needn't be nearer the real one than the gap without."], "values": {"has_imaginary_modes": false, "highest_frequency_cm-1": 3584, "optical_frequencies_at_gamma_cm-1": [37, 42, 49, 54, 56, 58, 62, 68, 68, 69, 71, 72, 72, 76, 86, 151, 151, 166, 172, 173, 179, 179, 188, 216, 221, 236, 240, 413, 428, 435, 450, 563, 569, 594, 613, 625, 627, 691, 697, 1594, 1602, 1603, 1606, 3505, 3507, 3518, 3519, 3546, 3546, 3558, 3561], "highest_longitudinal_frequency_at_gamma_cm-1": 3584, "frequencies_at_zone_boundary_cm-1": {"q = (0, 0, 1/2)": [30, 30, 35, 35, 52, 52, 52, 52, 59, 59, 63, 63, 73, 73, 75, 75, 89, 89, 153, 153, 171, 171, 179, 179, 180, 180, 219, 219, 236, 236, 417, 417, 449, 449, 573, 573, 611, 611, 632, 632, 697, 697, 1600, 1600, 1605, 1605, 3510, 3510, 3518, 3518, 3546, 3546, 3561, 3561], "q = (1/2, 1/2, 0)": [30, 34, 37, 42, 45, 48, 52, 53, 58, 61, 67, 70, 74, 74, 78, 80, 84, 89, 150, 152, 165, 172, 173, 177, 177, 188, 215, 222, 237, 239, 406, 417, 424, 462, 563, 571, 594, 616, 621, 627, 693, 695, 1599, 1599, 1614, 1616, 3506, 3506, 3518, 3527, 3546, 3546, 3558, 3571], "q = (1, 0, 0)": [32, 34, 41, 46, 52, 53, 55, 59, 62, 63, 70, 70, 70, 73, 79, 83, 86, 89, 151, 152, 164, 172, 172, 175, 177, 187, 215, 222, 234, 239, 407, 416, 421, 423, 566, 574, 593, 617, 618, 625, 696, 697, 1598, 1605, 1613, 1626, 3505, 3507, 3519, 3526, 3546, 3547, 3558, 3578], "q = (1/2, 1/2, 1/2)": [35, 42, 44, 47, 49, 52, 54, 56, 58, 60, 67, 69, 72, 73, 74, 75, 80, 89, 152, 152, 169, 172, 176, 177, 179, 180, 219, 219, 237, 239, 406, 415, 428, 453, 570, 573, 610, 618, 621, 622, 689, 689, 1598, 1599, 1611, 1620, 3507, 3507, 3518, 3527, 3546, 3546, 3561, 3564], "q = (1, 0, 1/2)": [44, 44, 51, 51, 54, 54, 58, 58, 60, 60, 68, 68, 70, 70, 80, 80, 81, 81, 151, 151, 170, 170, 176, 176, 178, 178, 219, 219, 238, 238, 409, 409, 425, 425, 570, 570, 613, 613, 625, 625, 688, 688, 1600, 1600, 1620, 1620, 3506, 3506, 3521, 3521, 3546, 3546, 3566, 3566]}, "dispersion_cm-1": {"(ζ, 0, 0)": {"ζ = 0": [0, 0, 0, 37, 42, 49, 54, 56, 62, 64, 68, 68, 69, 72, 72, 76, 86, 96, 151, 151, 166, 172, 173, 179, 181, 188, 216, 221, 236, 240, 413, 428, 435, 472, 563, 569, 594, 613, 627, 627, 691, 697, 1594, 1602, 1603, 1606, 3505, 3507, 3518, 3519, 3546, 3546, 3558, 3584], "ζ = 1/2*": [20, 29, 38, 43, 45, 51, 56, 56, 60, 62, 63, 70, 70, 73, 75, 78, 86, 95, 151, 151, 165, 172, 173, 176, 179, 187, 216, 222, 235, 240, 408, 412, 439, 450, 565, 572, 593, 615, 622, 627, 694, 695, 1596, 1601, 1610, 1616, 3505, 3506, 3519, 3522, 3546, 3546, 3558, 3581], "ζ = 1": [32, 34, 41, 46, 52, 53, 55, 59, 62, 63, 70, 70, 70, 73, 79, 83, 86, 89, 151, 152, 164, 172, 172, 175, 177, 187, 215, 222, 234, 239, 407, 416, 421, 423, 566, 574, 593, 617, 618, 625, 696, 697, 1598, 1605, 1613, 1626, 3505, 3507, 3519, 3526, 3546, 3547, 3558, 3578]}, "(0, ζ, 0)": {"ζ = 0": [0, 0, 0, 37, 42, 49, 54, 56, 58, 62, 68, 69, 69, 71, 72, 72, 86, 107, 151, 151, 166, 172, 173, 179, 179, 193, 216, 221, 236, 240, 413, 428, 435, 450, 563, 569, 594, 613, 625, 627, 691, 697, 1594, 1603, 1606, 1620, 3505, 3507, 3519, 3535, 3546, 3546, 3558, 3561], "ζ = 1/2*": [30, 34, 36, 43, 51, 51, 54, 57, 57, 63, 64, 67, 68, 73, 73, 76, 87, 95, 151, 152, 165, 171, 174, 175, 178, 189, 215, 223, 236, 240, 409, 418, 421, 454, 563, 571, 593, 615, 620, 628, 691, 698, 1600, 1601, 1608, 1621, 3506, 3506, 3515, 3534, 3546, 3547, 3558, 3567], "ζ = 1": [32, 34, 41, 46, 52, 53, 55, 59, 62, 63, 70, 70, 70, 73, 79, 83, 86, 89, 151, 152, 164, 172, 172, 175, 177, 187, 215, 222, 234, 239, 407, 416, 421, 423, 566, 574, 593, 617, 618, 625, 696, 697, 1598, 1605, 1613, 1626, 3505, 3507, 3519, 3526, 3546, 3547, 3558, 3578]}, "(0, 0, ζ)": {"ζ = 0": [0, 0, 0, 37, 42, 54, 56, 58, 62, 67, 68, 68, 69, 72, 72, 76, 81, 86, 151, 163, 166, 172, 173, 179, 179, 188, 216, 221, 236, 240, 413, 428, 435, 455, 563, 569, 613, 623, 627, 643, 691, 697, 1599, 1602, 1603, 1606, 3507, 3512, 3518, 3519, 3546, 3546, 3558, 3564], "ζ = 1/4*": [17, 17, 31, 40, 41, 49, 55, 58, 59, 64, 65, 67, 72, 73, 74, 74, 83, 89, 151, 158, 169, 171, 175, 179, 180, 186, 216, 221, 237, 238, 414, 422, 442, 453, 567, 571, 612, 618, 627, 639, 693, 698, 1600, 1601, 1604, 1606, 3508, 3512, 3518, 3519, 3546, 3546, 3558, 3564], "ζ = 1/2": [30, 30, 35, 35, 52, 52, 52, 52, 59, 59, 63, 63, 73, 73, 75, 75, 89, 89, 153, 153, 171, 171, 179, 179, 180, 180, 219, 219, 236, 236, 417, 417, 449, 449, 573, 573, 611, 611, 632, 632, 697, 697, 1600, 1600, 1605, 1605, 3510, 3510, 3518, 3518, 3546, 3546, 3561, 3561]}}, "density_of_states": {"bin_width_cm-1": 200, "percent_of_modes": [48, 7, 12, 10, 0, 0, 0, 2, 5, 0, 0, 0, 0, 0, 0, 0, 0, 15]}, "mean_frequency_cm-1": 829, "mean_frequency_by_element_cm-1": {"Ba": 72, "O": 365, "H": 1633, "I": 63}, "debye_temperature_of_the_mean_frequency_K": 1590, "widest_gap_cm-1": 1879, "branch_groups": [{"branches": 18, "range_cm-1": [0, 107], "kinetic_energy_percent": {"I": 65, "Ba": 31}}, {"branches": 8, "range_cm-1": [150, 193], "kinetic_energy_percent": {"O": 81, "H": 13}}, {"branches": 2, "range_cm-1": [214, 223], "kinetic_energy_percent": {"O": 84, "H": 11}}, {"branches": 2, "range_cm-1": [234, 240], "kinetic_energy_percent": {"O": 82, "H": 11}}, {"branches": 4, "range_cm-1": [405, 472], "kinetic_energy_percent": {"H": 89, "O": 11}}, {"branches": 2, "range_cm-1": [562, 575], "kinetic_energy_percent": {"H": 100}}, {"branches": 4, "range_cm-1": [593, 651], "kinetic_energy_percent": {"H": 95}}, {"branches": 2, "range_cm-1": [687, 699], "kinetic_energy_percent": {"H": 91}}, {"branches": 4, "range_cm-1": [1594, 1626], "kinetic_energy_percent": {"H": 93}}, {"branches": 4, "range_cm-1": [3505, 3535], "kinetic_energy_percent": {"H": 96}}, {"branches": 2, "range_cm-1": [3546, 3547], "kinetic_energy_percent": {"H": 93}}, {"branches": 2, "range_cm-1": [3557, 3584], "kinetic_energy_percent": {"H": 93}}], "zero_point_energy_meV_per_atom": 154.1, "vibrational_free_energy_meV_per_atom": {"50 K": 153, "100 K": 149, "200 K": 132, "298 K": 107, "600 K": 2, "1000 K": -185}, "vibrational_entropy_J_per_K_mol_atoms": {"50 K": 5.3, "100 K": 11.7, "200 K": 20.7, "298 K": 26.9, "600 K": 39.5, "1000 K": 49.7}, "isochoric_heat_capacity_J_per_K_mol_atoms": {"50 K": 7.3, "100 K": 11.1, "200 K": 14.7, "298 K": 16.6, "600 K": 19.2, "1000 K": 20.9}, "isochoric_specific_heat_at_298_K_J_per_g_K": 0.35, "mean_on_site_force_constant_N_per_m": {"Ba": 59, "O": 549, "H": 266, "I": 35}, "rms_displacement_along_one_axis_at_298_K_Å": {"Ba": 0.143, "O": 0.154, "H": 0.219, "I": 0.15}, "rms_displacement_along_one_axis_at_0_K_Å": {"Ba": 0.046, "O": 0.077, "H": 0.156, "I": 0.049}, "rms_displacement_by_axis_at_298_K_Å": {"Ba": {"a": 0.155, "b": 0.139, "c": 0.129}, "O": {"a": 0.154, "b": 0.15, "c": 0.159}, "H": {"a": 0.213, "b": 0.213, "c": 0.233}, "I": {"a": 0.143, "b": 0.146, "c": 0.164}}}, "measured": ["Measured on BaI2(H2O)2 (orthorhombic): standard entropy 247 J/(mol K).", "Measured on BaI2(H2O)2 (orthorhombic): standard entropy 247 J/(mol K), or 27.4 J/(K·mol of atoms)."], "structure": {"cell": {"a": 11.163, "b": 7.622, "c": 8.667, "beta": 112.94}, "sites": [["Ba", "4e", 0, 0.0969, 0.25], ["O", "8f", 0.0061, 0.2178, 0.9424], ["H", "8f", 0.0684, 0.2913, 0.6219], ["H", "8f", 0.0811, 0.2908, 0.9543], ["I", "8f", 0.2107, 0.4804, 0.3494]], "relaxed_in": "r²SCAN", "starting_structure": "a calculated one from the Materials Project"}, "ground_state": {"method": "r²SCAN", "program": "dft", "energy_above_hull_meV_per_atom": 0, "magnetic_order": "none"}, "notes_on_the_results": {"notes": ["The zone's boundary is listed only where a wave doubles the cell. The softest mode there has 53% of its kinetic energy on I and 41% on Ba. Ba moves furthest."]}, "run_times": {"this_property": ["r²SCAN single point, 29 runs (18 atoms, 32 k-points): 13 to 17 s each on 4 vCPUs (AMD EPYC), summing to 7.3 min.", "r²SCAN single point, 96 runs (36 atoms, 16 k-points): 10 to 15 s each on 16 vCPUs (AMD EPYC), summing to 19 min.", "r²SCAN DFPT permittivity and Born charges with their ground state (18 atoms, 30 k-points, further k-points of its own for the field's response): 17 s on 16 vCPUs (AMD EPYC).", "phonopy, phonon spectrum and thermal properties from given force constants (18 atoms): 4 s on 4 vCPUs (AMD EPYC).", "phonopy, phonon density of states from given force constants (18 atoms): 3 s on 4 vCPUs (AMD EPYC).", "phonopy, phonon dispersion from given force constants (18 atoms): 2 s on 4 vCPUs (AMD EPYC).", "Together these used 5.8 vCPU-hours."]}}